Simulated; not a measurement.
{"title": "Infrared bands before and after a step. Inhibitor's displacement, on α-cristobalite SiO₂(101) with 4.9 single silanols per nm²: first SiMe₃(NMe₂) binds at O–H and loses NMe₂ as HNMe₂; and in this step ZrCl₄ displaces the grafted silyl group, which leaves with Cl", "sort": "inhibitor's displacement", "process": "Steps of this sort occur in area-selective deposition. These molecules and this surface are one of many combinations that were calculated for comparison, and need not be a working process.", "equation": "O–SiMe₃* + ZrCl₄ → O–ZrCl₃* + SiMe₃Cl", "notation": "A star marks what is bound to the surface. The atoms before a grafted atom count the surface's hydrogens that its ligands have taken, and it may be bonded to more. Me is methyl and NMe₂ is dimethylamido.", "surface": "α-cristobalite SiO₂(101) with 4.9 single silanols per nm², carrying the product of O–H* + SiMe₃(NMe₂) → O–SiMe₃* + HNMe₂. Its Si atom is bonded to one O of the face's own", "molecules": ["SiMe₃(NMe₂), (dimethylamino)trimethylsilane (DMATMS)", "ZrCl₄, zirconium tetrachloride"], "series": [{"series": "on α-cristobalite SiO₂(101) with 4.9 single silanols per nm²: first SiMe₃(NMe₂) binds at O–H and loses NMe₂ as HNMe₂; and in this step MCl₄ displaces the grafted silyl group, which leaves with Cl", "what_changes": "the central atom M", "here": "Zr"}, {"series": "on α-cristobalite SiO₂(101) with 4.9 single silanols per nm²: first SiMe₃(NMe₂) binds at O–H and loses NMe₂ as HNMe₂; and in this step ZrL₄ displaces the grafted silyl group, which leaves with L", "what_changes": "the ligand L", "here": "Cl"}], "method": {"structures": "The slab was cut from the bulk crystal, with two sheets of tetrahedra. Its lowest layers are held at the bulk's places, and their cut bonds are capped with H. Its top was annealed with the learned potential PET-MAD-S 1.6, and r²SCAN+rVV10 then chose among several forms. The cell has r²SCAN+rVV10's own lattice constants. A learned potential (or in a few steps a rule) proposed the step's product, and r²SCAN+rVV10 in our DFT code relaxed it and the surface before the step. Lower forms may exist. The periodic cell is 12.86 by 12.86 Å at 99°, with about 10 Å of vacuum along z. For this record each method relaxed all but the 40 held atoms again, in that same cell, by our quasi-Newton optimiser on VASP's forces, to 0.015 eV/Å unless a doubt says otherwise.", "dft": "Plane-wave PAW DFT in VASP 6.6.1, with a cutoff of 520 eV, the Γ point alone, Gaussian smearing of 0.01 eV, a dipole correction, and no spin unless a note says so. A value is r²SCAN+rVV10's unless it names another method.", "vibrations": "Each method's force constants are from central differences of its forces, at ±0.03 Å, or ±0.015 Å for an H on C, N, O, F or another H. Only the atoms whose positions are listed move: the added and the reacting groups, some other groups whose bond to H the step stretches, shortens or turns, and some of the atoms that hold them. The others are held in place, and atoms that a translation of the slab relates share their constants.", "bands": "A band gathers nearby modes with one assignment, and gives their summed intensity and their mean wavenumber, weighted by the intensities of r²SCAN+rVV10's modes. Another method's modes, and those with every moving H replaced by D, are matched by overlap, and left out where that is poor. Modes under 300 cm⁻¹ aren't given, nor the slab's own, nor most that are dark because like groups move out of phase. A band's coupling is the kinetic energy that the held neighbours would have as free masses, as a share of its own. It's stated from 4%, where the band is less sure, and the band is left out from 8%, or from 30% for a ligand's own motion. Some that are given still lie among the slab's own phonons, and would mix with them.", "assignments": "Our code makes the assignments, by each bond's share of the potential energy and the bends' kinetic energies. Shares are rough for bends, and for bonds in a ring or a bridge, so a name with a share under half is unsure too. “On” lists a group's bonded neighbours, and a dash says nothing of a bond's order. Symmetric and antisymmetric compare a bridge's bonds to like atoms, and otherwise the like bonds of the atom that is named first. A group is called hydrogen-bonded if its H points towards a C, N, O or F within 2.2 Å, and weakly so within 2.6 Å. Those limits are 2.3 and 2.9 Å for a heavier chalcogen or halogen, and 1.8 and 2.05 Å for a hydride. A force constant is the Cartesian one between the bond's two atoms, along the bond, and not a valence one.", "intensities": "An intensity is the usual double-harmonic one, per mole of cells, for only the named directions of the field. The normal one is from the slope of the whole cell's dipole, so it includes the slab's screening, and is that for a field in the vacuum. That slope is found from the forces in fields of ±0.1 V/Å in PBEsol, and otherwise from the displacements. The in-plane one sums both directions, from PBEsol's Born charges by perturbation theory, with no dipole correction. These are rough on so few k-points, and what their sum misses zero by is taken off the slab's own heavy atoms. ", "anharmonicity": "“With anharmonicity” is an estimate for stretches of H, which takes each bond as a Morse oscillator whose exponent is from DFT's forces at ±0.06 Å, with one exponent for all of a carbon's H. It's rough for hydrogen-bonded groups."}, "known_errors": ["Against 27 measured bands of groups on oxides and nitrides, mostly as powders or films, r²SCAN+rVV10's wavenumbers (with anharmonicity for stretches of H, and otherwise harmonic) are a median 1.5% off, or 27 cm⁻¹, with 11 too high. 25 are within 6%, and the worst is 9% off. Of 24 differences of 20 cm⁻¹ or more between like bands, 19 have the right sign, and their median error is 60%. 2 more measured bands couldn't be matched with a calculated one. 1 hadn't finished, and couldn't turn the verdict. That missed our marks, which were a median of 2.5%, nine in ten within 6%, four signs in five, and differences to 50%.", "Intensities weren't checked on surfaces. In 21 measured bands of 8 small gases, r²SCAN+rVV10's are a median 18% off, and lie between 0.7 and 1.6 times the measured ones, which are themselves unsure by 10 to 20%.", "The former's intensities of over 10 km/mol changed by a median of under 1% (at most 87%).", "The former's intensities of over 10 km/mol changed by a median 3% (at most 25%).", "Wavenumbers are unscaled, and are for this one structure at rest, with its periodic images moving in phase. Overtones, Fermi resonances, line widths, temperature, other conformers and sites, and coupling to groups that are held are all left out."], "before_the_step": {"moving_atoms": "Si₆C₃H₁₃O₅", "modes_given": "39 of 81", "bands": [{"assignment": "O–H stretch of OH on Si", "at": "O105", "modes": 1, "harmonic_per_cm": {"r²SCAN+rVV10": 3783, "rev-vdW-DF2": 3653, "PBEsol": 3651}, "with_anharmonicity_per_cm": 3594, "harmonic_with_D_per_cm": 2755, "bond_Å": {"r²SCAN+rVV10": 0.963, "rev-vdW-DF2": 0.974, "PBEsol": 0.975}, "force_constant_eV_per_Å2": 48.9}, {"assignment": "O–H stretch of weakly hydrogen-bonded OH on Si", "at": "O104 O106", "modes": 2, "harmonic_per_cm": {"r²SCAN+rVV10": 3751, "rev-vdW-DF2": 3608, "PBEsol": 3574}, "range_per_cm": [3742, 3760], "with_anharmonicity_per_cm": 3556, "harmonic_with_D_per_cm": 2732, "bond_Å": {"r²SCAN+rVV10": 0.965, "rev-vdW-DF2": 0.977, "PBEsol": 0.98}, "force_constant_eV_per_Å2": 48.6, "hydrogen_bond": "2.42 Å from H to O"}, {"assignment": "O–H stretch of weakly hydrogen-bonded OH on Si", "at": "O97", "modes": 1, "harmonic_per_cm": {"r²SCAN+rVV10": 3696, "rev-vdW-DF2": 3542, "PBEsol": 3506}, "with_anharmonicity_per_cm": 3499, "harmonic_with_D_per_cm": 2692, "bond_Å": {"r²SCAN+rVV10": 0.968, "rev-vdW-DF2": 0.981, "PBEsol": 0.984}, "force_constant_eV_per_Å2": 47.1, "hydrogen_bond": "2.34 Å from H to O"}, {"assignment": "antisymmetric C–H stretch of CH₃ on Si", "at": "C113 C117 C121", "modes": 6, "harmonic_per_cm": {"r²SCAN+rVV10": 3094, "rev-vdW-DF2": 3010, "PBEsol": 3036}, "range_per_cm": [3089, 3098], "by_field_per_cm": {"normal": 3097, "in_plane": 3091}, "with_anharmonicity_per_cm": 2968, "harmonic_with_D_per_cm": 2288, "normal_intensity_km_per_mol": {"r²SCAN+rVV10": 17, "rev-vdW-DF2": 14, "PBEsol": 7.8}, "in_plane_intensity_km_per_mol": {"PBEsol": 15}, "bond_Å": {"r²SCAN+rVV10": 1.095, "rev-vdW-DF2": 1.103, "PBEsol": 1.104}, "force_constant_eV_per_Å2": 30.0}, {"assignment": "symmetric C–H stretch of CH₃ on Si", "at": "C113 C117 C121", "modes": 3, "harmonic_per_cm": {"r²SCAN+rVV10": 3008, "rev-vdW-DF2": 2931, "PBEsol": 2945}, "with_anharmonicity_per_cm": 2882, "harmonic_with_D_per_cm": 2162, "normal_intensity_km_per_mol": {"r²SCAN+rVV10": 2.1, "rev-vdW-DF2": 2.5, "PBEsol": 1.6}, "in_plane_intensity_km_per_mol": {"PBEsol": 6.9}, "bond_Å": {"r²SCAN+rVV10": 1.095, "rev-vdW-DF2": 1.103, "PBEsol": 1.104}, "force_constant_eV_per_Å2": 30.0}, {"assignment": "antisymmetric deformation of CH₃ on Si", "at": "C113 C117 C121", "modes": 6, "harmonic_per_cm": {"r²SCAN+rVV10": 1455, "rev-vdW-DF2": 1414, "PBEsol": 1388}, "range_per_cm": [1434, 1465], "by_field_per_cm": {"normal": 1460, "in_plane": 1448}, "harmonic_with_D_per_cm": 1049, "normal_intensity_km_per_mol": {"r²SCAN+rVV10": 9.4, "rev-vdW-DF2": 9.1, "PBEsol": 11}, "in_plane_intensity_km_per_mol": {"PBEsol": 6.3}}, {"assignment": "umbrella of CH₃ on Si", "at": "C113 C117 C121", "modes": 3, "harmonic_per_cm": {"r²SCAN+rVV10": 1272, "rev-vdW-DF2": 1243, "PBEsol": 1216}, "range_per_cm": [1268, 1279], "harmonic_with_D_per_cm": 1013, "normal_intensity_km_per_mol": {"r²SCAN+rVV10": 19, "rev-vdW-DF2": 17, "PBEsol": 20}, "in_plane_intensity_km_per_mol": {"PBEsol": 99}}, {"assignment": "antisymmetric Si–O stretch of O on two Si", "at": "O98", "modes": 1, "harmonic_per_cm": {"r²SCAN+rVV10": 1085, "rev-vdW-DF2": 1042, "PBEsol": 1056}, "harmonic_with_D_per_cm": 1085, "normal_intensity_km_per_mol": {"r²SCAN+rVV10": 350, "rev-vdW-DF2": 340, "PBEsol": 350}, "in_plane_intensity_km_per_mol": {"PBEsol": 12}, "bond_Å": {"r²SCAN+rVV10": 1.626, "rev-vdW-DF2": 1.64, "PBEsol": 1.637}, "force_constant_eV_per_Å2": 25.6}, {"assignment": "bend of OH on Si", "at": "O97 O104 O106", "share_percent": 45, "mixed_with": "Si–O stretch of OH on Si (34%); motion of the slab's own bonds (20%)", "modes": 2, "harmonic_per_cm": {"r²SCAN+rVV10": 976, "rev-vdW-DF2": 965, "PBEsol": 978}, "range_per_cm": [964, 984], "normal_intensity_km_per_mol": {"r²SCAN+rVV10": 0.5, "rev-vdW-DF2": 14, "PBEsol": 11}}, {"assignment": "Si–O stretch of OH on Si", "at": "O97 O104 O105 O106", "share_percent": 52, "mixed_with": "bend of OH on Si (26%); motion of the slab's own bonds (19%)", "modes": 5, "harmonic_per_cm": {"r²SCAN+rVV10": 920, "rev-vdW-DF2": 895, "PBEsol": 903}, "range_per_cm": [894, 976], "harmonic_with_D_per_cm": 902, "bond_Å": {"r²SCAN+rVV10": 1.629, "rev-vdW-DF2": 1.644, "PBEsol": 1.64}, "force_constant_eV_per_Å2": 26.4}, {"assignment": "bend of OH on Si", "at": "O104", "share_percent": 39, "mixed_with": "Si–O stretch of OH on Si (36%); motion of the slab's own bonds (16%)", "modes": 1, "harmonic_per_cm": {"r²SCAN+rVV10": 885, "rev-vdW-DF2": 866, "PBEsol": 874}, "normal_intensity_km_per_mol": {"r²SCAN+rVV10": 0.4, "rev-vdW-DF2": 0.5, "PBEsol": 6.7}, "in_plane_intensity_km_per_mol": {"PBEsol": 44}}, {"assignment": "rock of CH₃ on Si", "at": "C113 C117 C121", "share_percent": 68, "modes": 3, "harmonic_per_cm": {"r²SCAN+rVV10": 856, "rev-vdW-DF2": 839, "PBEsol": 830}, "range_per_cm": [852, 875], "by_field_per_cm": {"normal": 875, "in_plane": 855}, "normal_intensity_km_per_mol": {"r²SCAN+rVV10": 25, "rev-vdW-DF2": 24, "PBEsol": 40}}, {"assignment": "rock of CH₃ on Si", "at": "C113 C117 C121", "share_percent": 58, "mixed_with": "antisymmetric Si–C stretch of CH₃ on Si (27%)", "modes": 2, "harmonic_per_cm": {"r²SCAN+rVV10": 763, "rev-vdW-DF2": 748, "PBEsol": 740}, "range_per_cm": [758, 768], "harmonic_with_D_per_cm": 622, "normal_intensity_km_per_mol": {"r²SCAN+rVV10": 0.2, "rev-vdW-DF2": 0.3, "PBEsol": 0.2}, "in_plane_intensity_km_per_mol": {"PBEsol": 86}}, {"assignment": "rock of CH₃ on Si", "at": "C113 C117 C121", "share_percent": 64, "mixed_with": "antisymmetric Si–C stretch of CH₃ on Si (22%)", "coupling_percent": 7, "modes": 2, "harmonic_per_cm": {"r²SCAN+rVV10": 666, "rev-vdW-DF2": 659, "PBEsol": 641}, "range_per_cm": [665, 694], "harmonic_with_D_per_cm": 502, "normal_intensity_km_per_mol": {"r²SCAN+rVV10": 0.1, "rev-vdW-DF2": 0.4, "PBEsol": 0.1}, "in_plane_intensity_km_per_mol": {"PBEsol": 33}}, {"assignment": "symmetric Si–C stretch of CH₃ on Si", "at": "C113 C117 C121", "share_percent": 72, "mixed_with": "symmetric Si–O stretch of O on two Si (16%)", "coupling_percent": 10, "modes": 1, "harmonic_per_cm": {"r²SCAN+rVV10": 600, "rev-vdW-DF2": 579, "PBEsol": 586}, "harmonic_with_D_per_cm": 545, "in_plane_intensity_km_per_mol": {"PBEsol": 1.7}, "bond_Å": {"r²SCAN+rVV10": 1.86, "rev-vdW-DF2": 1.871, "PBEsol": 1.864}, "force_constant_eV_per_Å2": 15.3}], "strongest_left_out_for_their_coupling": ["torsion of OH on Si", "antisymmetric Si–C stretch of CH₃ on Si"]}, "after_the_step": {"moving_atoms": "ZrSi₅H₄O₅Cl₃", "modes_given": "14 of 54", "bands": [{"assignment": "O–H stretch of weakly hydrogen-bonded OH on Si", "at": "O97 O106", "modes": 2, "harmonic_per_cm": {"r²SCAN+rVV10": 3783, "rev-vdW-DF2": 3649, "PBEsol": 3597}, "range_per_cm": [3777, 3787], "by_field_per_cm": {"normal": 3778, "in_plane": 3784}, "with_anharmonicity_per_cm": 3592, "harmonic_with_D_per_cm": 2756, "bond_Å": {"r²SCAN+rVV10": 0.963, "rev-vdW-DF2": 0.974, "PBEsol": 0.978}, "force_constant_eV_per_Å2": 49.2, "hydrogen_bond": "2.55 Å from H to Cl or O"}, {"assignment": "O–H stretch of hydrogen-bonded OH on Si", "at": "O105", "modes": 1, "harmonic_per_cm": {"r²SCAN+rVV10": 3623, "rev-vdW-DF2": 3475, "PBEsol": 3432}, "with_anharmonicity_per_cm": 3405, "harmonic_with_D_per_cm": 2640, "bond_Å": {"r²SCAN+rVV10": 0.97, "rev-vdW-DF2": 0.982, "PBEsol": 0.986}, "force_constant_eV_per_Å2": 45.0, "hydrogen_bond": "2.25 Å from H to Cl"}, {"assignment": "O–H stretch of hydrogen-bonded OH on Si and Zr", "at": "O104", "modes": 1, "harmonic_per_cm": {"r²SCAN+rVV10": 3566, "rev-vdW-DF2": 3421, "PBEsol": 3297}, "with_anharmonicity_per_cm": 3359, "harmonic_with_D_per_cm": 2597, "normal_intensity_km_per_mol": {"r²SCAN+rVV10": 0.0, "rev-vdW-DF2": 0.1, "PBEsol": 1.0}, "bond_Å": {"r²SCAN+rVV10": 0.976, "rev-vdW-DF2": 0.988, "PBEsol": 0.996}, "force_constant_eV_per_Å2": 43.6, "hydrogen_bond": "2.18 Å from H to O"}, {"assignment": "bend of OH on Si and Zr", "at": "O104", "modes": 1, "harmonic_per_cm": {"r²SCAN+rVV10": 1117, "rev-vdW-DF2": 1104, "PBEsol": 1134}}, {"assignment": "Si–O stretch of O on Si and Zr", "at": "O98", "share_percent": 49, "mixed_with": "Zr–O stretch of O on Si and Zr (23%)", "modes": 1, "harmonic_per_cm": {"r²SCAN+rVV10": 1008, "rev-vdW-DF2": 979, "PBEsol": 988}, "harmonic_with_D_per_cm": 1010, "bond_Å": {"r²SCAN+rVV10": 1.624, "rev-vdW-DF2": 1.635, "PBEsol": 1.633}, "force_constant_eV_per_Å2": 22.5}, {"assignment": "Si–O stretch of OH on Si", "at": "O105 O106", "share_percent": 65, "mixed_with": "motion of the slab's own bonds (19%)", "modes": 2, "harmonic_per_cm": {"r²SCAN+rVV10": 983, "rev-vdW-DF2": 958, "PBEsol": 971}, "range_per_cm": [970, 986], "harmonic_with_D_per_cm": 960, "normal_intensity_km_per_mol": {"r²SCAN+rVV10": 1.2, "rev-vdW-DF2": 1.3, "PBEsol": 5.5}, "bond_Å": {"r²SCAN+rVV10": 1.615, "rev-vdW-DF2": 1.628, "PBEsol": 1.623}, "force_constant_eV_per_Å2": 28.8}, {"assignment": "Si–O stretch of OH on Si", "at": "O97", "share_percent": 73, "mixed_with": "motion of the slab's own bonds (19%)", "modes": 1, "harmonic_per_cm": {"r²SCAN+rVV10": 933, "rev-vdW-DF2": 904, "PBEsol": 913}, "harmonic_with_D_per_cm": 910, "bond_Å": {"r²SCAN+rVV10": 1.633, "rev-vdW-DF2": 1.646, "PBEsol": 1.642}, "force_constant_eV_per_Å2": 25.5}, {"assignment": "bend of OH on Si", "at": "O105", "share_percent": 50, "mixed_with": "Si–O stretch of OH on Si (33%)", "modes": 1, "harmonic_per_cm": {"r²SCAN+rVV10": 915, "rev-vdW-DF2": 896, "PBEsol": 908}}, {"assignment": "bend of OH on Si", "at": "O97 O106", "share_percent": 65, "mixed_with": "motion of the slab's own bonds (16%)", "coupling_percent": 5, "modes": 2, "harmonic_per_cm": {"r²SCAN+rVV10": 863, "rev-vdW-DF2": 846, "PBEsol": 847}, "range_per_cm": [858, 873], "by_field_per_cm": {"normal": 873, "in_plane": 861}}, {"assignment": "Si–O stretch of OH on Si and Zr", "at": "O104", "coupling_percent": 4, "modes": 1, "harmonic_per_cm": {"r²SCAN+rVV10": 836, "rev-vdW-DF2": 806, "PBEsol": 813}, "bond_Å": {"r²SCAN+rVV10": 1.671, "rev-vdW-DF2": 1.684, "PBEsol": 1.681}, "force_constant_eV_per_Å2": 19.4}, {"assignment": "torsion of OH on Si", "at": "O105", "modes": 1, "harmonic_per_cm": {"r²SCAN+rVV10": 510, "rev-vdW-DF2": 507, "PBEsol": 532}, "harmonic_with_D_per_cm": 361}], "strongest_left_out_for_their_coupling": ["torsion of OH on Si", "Zr–Cl stretch of Cl on Zr", "bend of OH on Si and Zr", "antisymmetric Zr–Cl stretch of Cl on Zr", "Zr–O stretch of OH on Si and Zr", "Zr–O stretch of O on Si and Zr"]}, "difference_spectrum": {"about": "r²SCAN+rVV10's harmonic spectrum of the moving groups alone, after the step less before, for a field along the normal, with Gaussian lines 20 cm⁻¹ wide at half height. These are its largest peaks above 1050 cm⁻¹ that come from the bands given, each as the km/mol of one line of the same height. A band that only shifts makes a loss beside a gain, though one of the two can be too low or too weak to be listed. Gases aren't included. Nor are any groups that were held, whose intensities can change by as much or more, as an adsorbate screens or turns them.", "peaks": [{"per_cm": 3798, "mostly": "O–H stretch of OH on Si"}, {"per_cm": 3775, "mostly": "O–H stretch of weakly hydrogen-bonded OH on Si"}, {"per_cm": 3744, "mostly": "O–H stretch of weakly hydrogen-bonded OH on Si"}, {"per_cm": 3696, "mostly": "O–H stretch of weakly hydrogen-bonded OH on Si"}, {"per_cm": 3623, "mostly": "O–H stretch of hydrogen-bonded OH on Si"}, {"per_cm": 3097, "loss": 16, "mostly": "antisymmetric C–H stretch of CH₃ on Si"}, {"per_cm": 3010, "mostly": "symmetric C–H stretch of CH₃ on Si"}, {"per_cm": 1464, "loss": 7.2, "mostly": "antisymmetric deformation of CH₃ on Si"}, {"per_cm": 1275, "mostly": "umbrella of CH₃ on Si"}, {"per_cm": 1117, "mostly": "bend of OH on Si and Zr"}, {"per_cm": 1085, "loss": 350, "mostly": "antisymmetric Si–O stretch of O on two Si"}], "held_groups": "By PBEsol's forces in fields of ±0.1 V/Å, and with each bond as a local mode, the held bonds' stretches' summed normal intensity goes from 24 to 30 km/mol for 3 O–H."}, "run_times": ["r²SCAN+rVV10 relaxation in VASP, after a rough warm-up in PBEsol, 2 runs (115 to 124 atoms): 1,025 to 1,143 s each on 32 vCPUs (AMD EPYC).", "r²SCAN+rVV10 force constants and dipole derivatives by finite differences in VASP, after a rough warm-up in PBEsol, 20 runs (115 to 124 atoms): 1,273 to 6,281 s each on 32 vCPUs (AMD EPYC, Intel Xeon).", "rev-vdW-DF2 relaxation in VASP, after a rough warm-up in PBEsol, 2 runs (115 to 124 atoms): 744 to 1,620 s each on 16 vCPUs (AMD EPYC).", "rev-vdW-DF2 force constants and dipole derivatives by finite differences in VASP, after a rough warm-up in PBEsol, 16 runs (115 to 124 atoms): 882 to 11,531 s each on 16 vCPUs (AMD EPYC, Intel Xeon).", "PBEsol relaxation in VASP, after a rough warm-up in PBEsol, 2 runs (115 to 124 atoms): 1,062 to 1,532 s each on 16 vCPUs (AMD EPYC).", "PBEsol force constants and dipole derivatives by finite differences in VASP, after a rough warm-up in PBEsol, 16 runs (115 to 124 atoms): 412 to 4,000 s each on 16 vCPUs (AMD EPYC, Intel Xeon).", "PBEsol Born charges by perturbation theory in VASP, after a rough warm-up in PBEsol, 2 runs (115 to 124 atoms): 3,126 to 5,618 s each on 16 vCPUs (AMD EPYC, Intel Xeon).", "PBEsol forces in two fields along the normal in VASP, after a rough warm-up in PBEsol, 2 runs (115 to 124 atoms): 286 to 406 s each on 16 vCPUs (AMD EPYC)."]}